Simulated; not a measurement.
{"formula": "Ti4CN3", "space_group": "Pm-3m", "property": "optical response and colour of a metal", "method": {"name": "r²SCAN", "program": "dft", "known_error": "In our tests on 21 metals, its reflectance near 633 nm missed the measured one by 4 percentage points in the median, but by 19 to 28 in copper, TiN and AuAl₂, and in an earlier test by 38 in VN."}, "notes": ["The spectrum is that of independent particles, without local fields or spin–orbit coupling. The free electrons' damping isn't calculated, but taken as 0.1 eV. The transitions between bands are smeared by 0.1 eV, and their lifetimes, which would smooth peaks and dips, are left out.", "A reflectance is a flat surface's at normal incidence, and the colour is that of its mirror reflection in daylight. They and ε are means over polarisations. The film is free-standing and has that mean ε, and the sunlight is AM1.5G. The sphere is far smaller than the wavelength, and a value for a range is a mean over photon energy. The dip is the lowest clear local minimum from 390 to 750 nm, and its place is only rough.", "The lowest plasmon is taken as the first energy at which ε₁ rises through zero with an ε₂ under 2, or under 5 if that zero is sharp. The strongest peak of energy loss can lie far higher. Over 8 eV ε₁ often grazes zero, so the plasmon can be many eV wide, and another zero could have counted. Its energy hasn't been tested against measurement."], "structure": {"cell": {"a": 4.254}, "sites": [["Ti", "1a", 0, 0, 0], ["Ti", "3c", 0, 0.5, 0.5], ["C", "1b", 0.5, 0.5, 0.5], ["N", "3d", 0.5, 0, 0]], "relaxed_in": "r²SCAN", "starting_structure": "an ordered model of a disordered alloy, made by putting other elements into a structure from the Materials Project or the Crystallography Open Database and relaxing it with the learned potential PET-OMat"}, "values": {"unscreened_plasma_energy_of_free_electrons_eV": 6.54, "lowest_plasmon_eV": 12.51, "interband_onset_eV": null, "reflectance_percent": {"450 nm": 25, "550 nm": 29, "633 nm": 56, "650 nm": 60}, "permittivity_at_633_nm": {"ε1": -4.2, "ε2": 4.6}, "dip_in_reflectance": {"wavelength_nm": 490, "reflectance_percent": 23}, "interband_ε2": {"0.5 eV": 33, "0.75 eV": 13, "1 eV": 9.2, "1.25 eV": 5.8, "1.5 eV": 4.9, "2 eV": 4.0, "3 eV": 6.3, "5 eV": 10}, "plasmonic_quality_−ε1/ε2_at_633_nm": 0.9, "colour_CIELAB": {"L*": 65, "a*": 21, "b*": 14, "C*": 25}, "sunlight_absorbed_by_an_opaque_piece_percent": 37, "daylight_through_a_10_nm_film_percent": 63, "absorption_of_a_small_sphere_in_water_um2_per_um3": {"400 to 700 nm": 28, "700 to 1350 nm": 6.0}, "mean_interband_ε2_from_800_to_2500_nm": 11}, "ground_state": {"method": "r²SCAN", "program": "dft", "energy_above_hull_meV_per_atom": 5, "magnetic_order": "none"}, "notes_on_the_results": {"notes": ["The mean ε₁ first rises through zero at 2.26 eV, but with an ε₂ of 4.3 that is too damped to count as a plasmon. With such a loss a zero counts only if its width is under a fifth of its energy, and this one's width is 0.71 eV. The lowest zero that is sharp, or has little loss, is the plasmon at 12.51 eV.", "Up to 8 eV, the mean ε₂ of the transitions between bands has local peaks of 10 at 3.7 eV and 10 at 5.3 eV. It is already over 1 at 0.3 eV, the lowest energy that is looked at, so no onset is given. A clear window, in which it stays under 1 just above the plasmon, is looked for only where the plasmon lies under 5 eV.", "Between 0.5 and 5 eV, a small sphere of it in water absorbs with its most prominent peak at 2.05 eV, where its cross-section for each volume is 48 μm² per μm³ and ε is −2.8 + 4.4i. The sphere's plasmon needs ε₁ near −3.5 and a small ε₂."]}, "run_times": {"this_property": ["r²SCAN single point with independent-particle optics (8 atoms, 686 k-points, 47 empty bands): 2.2 min on 4 vCPUs (AMD EPYC)."]}}